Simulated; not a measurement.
{"formula": "Ta5Nb2Co6", "space_group": "R-3m", "property": "magnetic ground state among collinear orders", "method": {"name": "r²SCAN", "program": "dft", "known_error": "On metals of V to Ni other than oxides and halides in our tests, it told rightly whether a magnet has a net moment or is an antiferromagnet in 82 of 96, made strong magnets' net moments 14% too large on average, and gave moments to 13 of 22 that have no magnetic order. Its competing phases and elements may have used any of our builds. Put on one zero, their energies agreed within 0.13 meV per atom in nine of ten, but about one magnetic run in fifty ended in another state."}, "notes": ["The moments are spins alone, and a site's is that within a sphere whose radius is about 0.4 of its atom's shortest bond.", "A label such as Ta3 counts that element's sites, in the structure's order.", "The values with spin–orbit coupling rest on a further run, with no atom moved and the spins started along c. All the others leave it out.", "r²SCAN puts the magnetic metals Cr, Fe and Co too low in energy beside many of their compounds, so one that has been made can seem unstable, most of all where that element is among its competing phases.", "Plain r²SCAN's moments in the antiferromagnetic metals that we tested were about right where the measured ones are large, but 1 to 2 μB too high where those are about 2 μB or less. Plain r²SCAN also gives moments, small or large, to many metals that have no magnetic order."], "caution": "Some of these results are doubtful; see the notes after them.", "structure": {"cell": {"a": 4.943, "c": 26.271}, "sites": [["Ta", "3a", 0, 0, 0], ["Ta", "6c", 0, 0, 0.1659], ["Ta", "6c", 0, 0, 0.4498], ["Nb", "6c", 0, 0, 0.3455], ["Co", "18h", 0.163, 0.837, 0.7458]], "relaxed_in": "r²SCAN", "starting_structure": "a calculated one from the Open Quantum Materials Database"}, "values": {"magnetic_order": "antiferromagnetic", "kind_of_order_is_decided_in_this_method": false, "net_moment_μB_per_formula_unit": 0.0, "site_moments_μB": {"Ta3": [0.05, -0.05], "Nb": [0.05, -0.05], "Co": [1.01, -1.01, 0.81, -0.81]}, "with_spin_orbit": {"sizes_of_spin_moments_μB": {"Co": {"from": 0.77, "to": 1.02}}}, "without_it_on_the_same_k_points": {"sizes_of_spin_moments_μB": {"Co": {"from": 0.8, "to": 1.03}}}, "list_of_orders": [{"order": "spins opposed in 2/3 of the Co–Co pairs at 2.41 Å, 2/3 at 2.52 Å, 2/3 at 4.37 Å and 1/3 at 4.55 Å (0.4 μB on Co)", "energy_meV_per_magnetic_atom": -0.9}, {"order": "spins opposed in 2/3 of the Co–Co pairs at 2.41 Å, 2/3 at 2.52 Å, 2/3 at 4.37 Å and none at 4.55 Å (0.3 μB on Co)", "energy_meV_per_magnetic_atom": -0.7}, {"order": "spins opposed in 2/3 of the Co–Co pairs at 2.41 Å, none at 2.52 Å, none at 4.37 Å and 2/3 at 4.55 Å (0.4 μB on Co)", "energy_meV_per_magnetic_atom": -0.6}, {"order": "the ground state's order (spins opposed in 2/3 of the Co–Co pairs at 2.41 Å, 2/3 at 2.52 Å, 1/3 at 4.37 Å and all at 4.55 Å)", "energy_meV_per_magnetic_atom": -0.4}, {"order": "no moments", "energy_meV_per_magnetic_atom": 0}]}, "ground_state": {"method": "r²SCAN", "program": "dft", "energy_above_hull_meV_per_atom": 40}, "notes_on_the_results": {"notes": ["By their coarse meshes of k-points, the list's energies can be several meV off.", "The magnetic order is undecided, since the lowest states are too close to rank with confidence. The values are for one of them. Spins are opposed in 2/3 of the Co–Co pairs at 2.42 Å and in 2/3 at 2.53 Å.", "This is the lowest state found from 13 collinear starts. The list's distances and energies, per Co, are from rougher runs with fewer k-points, on the structure relaxed from parallel spins. With the two compared states relaxed and with the full k-points, this state lies 3.8 meV per Co below the state without moments. The order that is lowest in the list ends 2.9 meV per Co above this one. The list leaves out further states, from −0.3 up.", "In its magnetic order, a distortion strains the crystal by up to 1.3% and shifts atoms by up to 0.01 Å, which is averaged out in the structure that is given."]}}